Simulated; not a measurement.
{"guest": "Zn", "face": "Rh(211)", "about": "Zn in place of Rh, from the face inwards. That bears on whether it gathers at the face of a growing film of Rh, or is buried in it. The face was cut from the crystal with a = 3.81 Å. It has (111) terraces three atoms wide, between (100) steps. In r²SCAN+rVV10 a thinner clean slab has a lower magnetic state, which isn't used.", "method": "Plane-wave PAW DFT in VASP 6.6.1, with its usual datasets at 450 eV. rev-vdW-DF2 made the structures, from the proposals of the learned potential PET-MAD. RPBE, BEEF-vdW and r²SCAN+rVV10 are single points on those, with all lengths scaled to each one's own lattice. The face is an ideal one, in a small cell with no other defect, and energies are electronic unless they say otherwise. The slab is Rh56, 10.0 Å thick with its lowest 16 atoms held, in a cell of 0.71 nm² by 23.6 Å. Its k-mesh is 3×3 for structures and 4×4 shifted for energies, which are extrapolated from a Gaussian smearing of 0.2 eV, and have a dipole correction. The slab's runs have no spin, and each state was tested for a magnet from one start in rev-vdW-DF2. Against rev-vdW-DF2's, lengths are +1.2% in RPBE, +1.2% in BEEF-vdW, -0.3% in r²SCAN+rVV10. The guest is counted from solid Zn, and the atom that it replaces from solid Rh.", "search": "One Rh atom was replaced in each of 4 of its planes. At each site, PET-MAD relaxed 32 starts up to 1.5 Å off the site, and DFT the lowest one or two that stayed within 2.4 Å of it and left the other atoms on theirs. Any structure in which whole planes of the film had slid was set aside, even if lower, since these values are for the unfaulted film. The guest may be lower between the atoms, on top of the face, or where a neighbour has filled the site, none of which is sought here, and nor is any barrier.", "known_errors": ["Our check against measurements, mostly quoted ones, had only lone atoms in pure metals, with no halogen and only two on a lattice site. It added the interstitials' zero-point energies. For the deepest H's energy against the enthalpy of solution in the bulk, in 14 cases (H), rev-vdW-DF2 was off by a mean 0.11 eV (24% of their mean size), and by 21% in the changes between them, which met our mark. The first figure is 42% in RPBE, 52% in BEEF-vdW and 23% in r²SCAN+rVV10. For the face's state against the deepest, beside the enthalpy of segregation, in 15 cases (C, S, Si and H), rev-vdW-DF2 was off by a mean 0.29 eV (23% of their mean size), and by 56% in the changes between them, which missed our mark. The first figure is 25% in RPBE, 25% in BEEF-vdW and 30% in r²SCAN+rVV10. Those on a lattice site were off by 0.70 eV (50%) and 0.75 eV (79%), against measurements that we had marked beforehand as weak.", "In random samples, the differences between a case's states and tops moved by a mean 0.01 eV (1% of their mean size) and at most 0.10 eV, in 174 cases, with two more k-points each way in rev-vdW-DF2. Lone atoms' formation energies then moved by a mean 0.01 eV (1% of their mean size) and at most 0.14 eV, in 171 cases. The Bader charges' grid wasn't tested.", "Our DFT code, a second code with its own datasets, differed on the energies between states and tops by a mean 0.02 eV (1% of their mean size) and at most 0.14 eV, in 122 cases, and in r²SCAN+rVV10 by a mean 0.02 eV (1% of their mean size) and at most 0.15 eV, in 122 cases. It didn't repeat the formation energies.", "On lattice sites, a larger slab moved those differences in rev-vdW-DF2 by a mean 0.11 eV (13% of their mean size) and at most 0.53 eV, in 18 cases, and the formation energies by a mean 0.09 eV (5% of their mean size) and at most 0.59 eV, in 20 cases.", "Between the atoms, a larger slab moved those differences in rev-vdW-DF2 by a mean 0.08 eV (4% of their mean size) and at most 0.37 eV, in 9 cases, and the formation energies by a mean 0.05 eV (4% of their mean size) and at most 0.20 eV, in 9 cases.", "With three times the starts, on the same potential, 1 of 119 states and 1 of 15 tops were new or over 0.05 eV lower."], "sites": [{"site_under_the_outermost_atoms_Å": 0.0, "the_guest_lies": "in the site", "formation_energy_eV": {"rev-vdW-DF2": -1.4, "RPBE": -1.27, "BEEF-vdW": -1.34, "r²SCAN+rVV10": -1.43, "range": "0.16 eV, 12% of their mean size", "signs": "agree"}, "energy_over_that_at_4.5_Å_eV": {"rev-vdW-DF2": -1.1, "RPBE": -0.92, "BEEF-vdW": -0.93, "r²SCAN+rVV10": -1.01, "range": "0.18 eV, 18% of their mean size", "signs": "agree"}, "in_rev-vdW-DF2": {"move_off_the_site_Å": 0.07, "height_over_the_clean_face's_outermost_atoms_Å": 0.07, "nearest_neighbours_Å": {"Rh": [2.66, 2.66, 2.67, 2.67, 2.7, 2.73, 2.73]}, "bader_charge_e": 0.32, "largest_move_of_a_film_atom_Å": 0.04, "it_and_its_neighbours_Å": "Zn 0.00 0.00 0.07; Rh -0.79 -1.09 -2.23; Rh 0.90 0.99 -2.23; Rh -0.82 2.41 -0.72; Rh -2.53 0.32 -0.72; Rh 1.75 -1.43 -1.40; Rh 1.73 2.11 0.00; Rh -1.72 -2.12 0.00"}}, {"site_under_the_outermost_atoms_Å": 0.7, "the_guest_lies": "in the site", "formation_energy_eV": {"rev-vdW-DF2": -1.12, "RPBE": -1.06, "BEEF-vdW": -1.13, "r²SCAN+rVV10": -1.2, "range": "0.14 eV, 12% of their mean size", "signs": "agree"}, "energy_over_that_at_4.5_Å_eV": {"rev-vdW-DF2": -0.82, "RPBE": -0.71, "BEEF-vdW": -0.72, "r²SCAN+rVV10": -0.78, "range": "0.11 eV, 15% of their mean size", "signs": "agree"}, "in_rev-vdW-DF2": {"move_off_the_site_Å": 0.21, "height_over_the_clean_face's_outermost_atoms_Å": -0.53, "nearest_neighbours_Å": {"Rh": [2.64, 2.64, 2.65, 2.65, 2.71, 2.71, 2.79, 2.79, 2.87]}, "bader_charge_e": 0.4, "largest_move_of_a_film_atom_Å": 0.05, "it_and_its_neighbours_Å": "Zn 0.00 0.00 -0.53; Rh 2.56 -0.40 -0.01; Rh 0.90 -2.42 -0.01; Rh -2.48 0.28 -1.42; Rh -0.77 2.37 -1.42; Rh -1.62 -2.17 -0.72; Rh 1.80 2.02 -0.72; Rh -0.76 -1.10 -2.98; Rh 0.92 0.97 -2.98; Rh 1.78 -1.46 -2.24"}}, {"site_under_the_outermost_atoms_Å": 2.2, "the_guest_lies": "in the site", "formation_energy_eV": {"rev-vdW-DF2": -0.68, "RPBE": -0.7, "BEEF-vdW": -0.76, "r²SCAN+rVV10": -0.85, "range": "0.17 eV, 23% of their mean size", "signs": "agree"}, "energy_over_that_at_4.5_Å_eV": {"rev-vdW-DF2": -0.38, "RPBE": -0.35, "BEEF-vdW": -0.35, "r²SCAN+rVV10": -0.43, "range": "0.08 eV, 21% of their mean size", "signs": "agree"}, "in_rev-vdW-DF2": {"move_off_the_site_Å": 0.03, "height_over_the_clean_face's_outermost_atoms_Å": -2.26, "nearest_neighbours_Å": {"Rh": [2.61, 2.61, 2.63, 2.66, 2.66, 2.67, 2.7, 2.7, 2.71, 2.71, 2.73, 2.73]}, "bader_charge_e": 0.48, "largest_move_of_a_film_atom_Å": 0.03, "it_and_its_neighbours_Å": "Zn 0.00 0.00 -2.26; Rh -0.88 -1.01 -0.03; Rh 0.82 1.07 -0.03; Rh 1.69 -1.38 -3.74; Rh 0.86 1.06 -4.55; Rh -0.87 -1.05 -4.55; Rh -1.69 1.38 -0.73; Rh 1.71 2.09 -2.23; Rh -1.71 -2.09 -2.23; Rh -0.87 2.45 -3.00; Rh -2.58 0.36 -3.00; Rh 2.56 -0.34 -1.37; Rh 0.84 -2.44 -1.37"}}, {"site_under_the_outermost_atoms_Å": 4.5, "the_guest_lies": "in the site", "formation_energy_eV": {"rev-vdW-DF2": -0.3, "RPBE": -0.35, "BEEF-vdW": -0.4, "r²SCAN+rVV10": -0.42, "range": "0.12 eV, 33% of their mean size", "signs": "agree"}, "in_rev-vdW-DF2": {"move_off_the_site_Å": 0.01, "height_over_the_clean_face's_outermost_atoms_Å": -4.55, "nearest_neighbours_Å": {"Rh": [2.68, 2.68, 2.68, 2.68, 2.68, 2.68, 2.68, 2.7, 2.7, 2.7, 2.72, 2.72]}, "bader_charge_e": 0.45, "largest_move_of_a_film_atom_Å": 0.02, "it_and_its_neighbours_Å": "Zn 0.00 0.00 -4.55; Rh -0.83 -1.06 -6.87; Rh 0.87 1.02 -6.87; Rh -0.84 2.43 -5.31; Rh -2.55 0.34 -5.31; Rh -0.84 -1.04 -2.23; Rh 0.85 1.03 -2.23; Rh 1.71 -1.40 -6.08; Rh 2.55 -0.34 -3.75; Rh 0.85 -2.43 -3.75; Rh -1.71 1.40 -2.99; Rh 1.72 2.10 -4.55; Rh -1.72 -2.10 -4.55"}}], "run_times": ["rev-vdW-DF2 single points on a crystal at several volumes in VASP, 2 runs (1 to 2 atoms): 361 to 471 s each on 16 vCPUs (AMD EPYC).", "RPBE single points on a crystal at several volumes in VASP, 2 runs (1 to 2 atoms): 28 to 47 s each on 16 vCPUs (AMD EPYC, Intel Xeon).", "BEEF-vdW single points on a crystal at several volumes in VASP, 2 runs (1 to 2 atoms): 242 to 263 s each on 16 vCPUs (Intel Xeon).", "r²SCAN+rVV10 single points on a crystal at several volumes in VASP, 2 runs (1 to 2 atoms): 82 to 166 s each on 16 vCPUs (AMD EPYC).", "a search with the learned potential PET-MAD, 5 runs (56 atoms): 37 to 77 s each on 16 vCPUs (AMD EPYC, Intel Xeon).", "rev-vdW-DF2 relaxation of a slab in VASP, with the learned potential PET-MAD choosing the steps, 6 runs (56 atoms): 1,282 to 2,057 s each on 16 vCPUs (AMD EPYC, Intel Xeon).", "rev-vdW-DF2 single point on a slab in VASP, with Bader's charges by critic2, 5 runs (56 atoms): 820 to 1,486 s each on 16 vCPUs (AMD EPYC, Intel Xeon).", "RPBE, BEEF-vdW and r²SCAN+rVV10 single points on a slab in VASP, 5 runs (56 atoms): 4,814 to 6,424 s each on 16 vCPUs (AMD EPYC, Intel Xeon).", "rev-vdW-DF2 test for spin in VASP, 5 runs (56 atoms): 4,342 to 13,759 s each on 16 vCPUs (AMD EPYC)."]}